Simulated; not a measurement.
{"formula": "MgIn2HfO6", "space_group": "R3", "property": "electronic permittivity and Born charges", "method": {"name": "HSE06 perturbation theory, with the ions held, on the structure from r²SCAN", "program": "dft", "known_error": "In our tests of HSE06 on 19 crystals without moments, the electronic permittivity was typically 2% from the measured one, and at worst 35% too low."}, "notes": ["The indices and the reflectance, at normal incidence, hold well below the gap and above the vibrations, and the polarisability is by Clausius and Mossotti's relation. A single permittivity is a mean over directions, and the single index and the reflectance follow from the mean electronic permittivity. The principal indices are listed lowest first, and the birefringence is their spread.", "Tensors have x along a and y in the plane of a and b, and a Born tensor is that of the atom at its site's listed position, with a row for each direction of the field. An element's sites are numbered in the structure's order.", "The structure's stability wasn't tested in HSE06.", "The values leave out spin–orbit coupling.", "The remaining notes are on the crystal's structure and ground state.", "The gap in r²SCAN is typically 20 to 30% too narrow, by our tests."], "caution": "Some of these results are doubtful; see the notes after them.", "structure": {"cell": {"a": 5.39, "c": 14.407}, "sites": [["Mg", "3a", 0, 0, 0], ["In", "3a", 0, 0, 0.2149], ["In", "3a", 0, 0, 0.7115], ["Hf", "3a", 0, 0, 0.5001], ["O", "9b", 0.0167, 0.7124, 0.6015], ["O", "9b", 0.0225, 0.3748, 0.7693]], "relaxed_in": "r²SCAN", "starting_structure": "a calculated one from the Alexandria database"}, "values": {"electronic_permittivity": 3.86, "refractive_index": 1.97, "principal_refractive_indices": [1.929, 1.983, 1.983], "birefringence": 0.054, "reflectance_below_the_gap": 0.106, "electronic_polarisability_Å3_per_formula_unit": 14.1, "electronic_permittivity_tensor": [[3.93, 0, 0], [0, 3.93, 0], [0, 0, 3.72]], "born_charges_e": [{"site": "Mg", "mean": 2.27, "tensor": [[2.26, 0.05, 0], [-0.05, 2.26, 0], [0, 0, 2.28]]}, {"site": "In1", "mean": 3.31, "tensor": [[3.52, -0.26, 0], [0.26, 3.52, 0], [0, 0, 2.9]]}, {"site": "In2", "mean": 3.43, "tensor": [[3.28, 0.02, 0], [-0.02, 3.28, 0], [0, 0, 3.72]]}, {"site": "Hf", "mean": 4.79, "tensor": [[4.98, 0.4, 0], [-0.4, 4.98, 0], [0, 0, 4.43]]}, {"site": "O1", "mean": -2.25, "tensor": [[-1.89, 0.2, -0.35], [0.25, -2.56, 0.09], [-0.36, -0.03, -2.3]]}, {"site": "O2", "mean": -2.35, "tensor": [[-2.9, -0.08, 0.59], [0.01, -2.01, -0.32], [0.72, -0.38, -2.14]]}]}, "ground_state": {"method": "r²SCAN", "program": "dft", "energy_above_hull_meV_per_atom": 59, "magnetic_order": "none"}, "notes_on_the_results": {"notes": ["Those differ slightly, which adds to the error of any difference between the runs, and can by itself fail a check.", "The field's first k-mesh was too coarse, so HSE06's response is from a finer one."]}, "run_times": {"this_property": ["HSE06 single point (10 atoms, 25 k-points): 6 s on 16 vCPUs (Intel Xeon).", "HSE06 DFPT permittivity and Born charges with their ground state (10 atoms, 25 k-points): 97 s on 16 vCPUs (AMD EPYC).", "HSE06 DFPT permittivity and Born charges with their ground state (10 atoms, 98 k-points, further k-points of its own for the field's response): 56 s on 16 vCPUs (Intel Xeon).", "Together these used 42 vCPU-minutes."]}}